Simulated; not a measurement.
{"formula": "Pd4InSb", "space_group": "Pnma", "property": "relaxed structure and formation energy", "method": {"name": "r²SCAN", "program": "dft", "known_error": "On alloys and other crystals with few anions or none in our tests, it missed measured formation enthalpies by 0.05 eV per atom and volumes by 1.5% on average. Its competing phases and elements may have used any of our builds. Put on one zero, their energies agreed within 0.13 meV per atom in nine of ten, but about one magnetic run in fifty ended in another state."}, "notes": ["A learned potential took the relaxation's first steps, and DFT finished it. No distortion of lower symmetry was looked for, except any that an order of spins or orbitals brings, so the crystal may be unstable against one.", "The values with spin–orbit coupling rest on a further run, with no atom moved. All the others leave it out.", "The hull is built from a list of measured and predicted phases of these elements, in the same method. Most of those were relaxed by a learned potential and then loosely by DFT, which in a few left the potential's cell as it was.", "In our tests the cohesive energies of 22 transition metals missed by 0.4 eV per atom on average, and a compound carries its elements' errors in proportion.", "The states at the Fermi level are averaged over about 0.1 eV.", "A label such as Pd1 counts that element's sites, in the structure's order.", "The formation energy is relative to fcc Pd (ferromagnetic in r²SCAN, unlike the real metal; the moments lower that metal by about 10 meV per Pd atom), tetragonal In and rhombohedral Sb.", "Our list of phases has no other structure of this formula, so none was compared."], "structure": {"cell": {"a": 7.307, "b": 3.31, "c": 17.064}, "sites": [["Pd", "4c", 0.0401, 0.25, 0.0668], ["Pd", "4c", 0.0508, 0.25, 0.7964], ["Pd", "4c", 0.1196, 0.25, 0.5595], ["Pd", "4c", 0.1177, 0.25, 0.3337], ["In", "4c", 0.2605, 0.25, 0.1902], ["Sb", "4c", 0.251, 0.25, 0.9402]], "relaxed_in": "r²SCAN", "before_relaxation": {"source": "a calculated one from the Alexandria database", "space_group": "Pnma", "cell": {"a": 7.506, "b": 3.225, "c": 17.389}, "sites": [["Pd", "4c", 0.0471, 0.25, 0.0659], ["Pd", "4c", 0.053, 0.25, 0.7981], ["Pd", "4c", 0.1139, 0.25, 0.5587], ["Pd", "4c", 0.1149, 0.25, 0.3317], ["In", "4c", 0.2605, 0.25, 0.1897], ["Sb", "4c", 0.2486, 0.25, 0.9393]]}}, "values": {"formation_energy_eV_per_atom": -0.483, "energy_above_hull_meV_per_atom": 31, "cohesive_energy_eV_per_atom": 4.04, "band_gap_eV": 0.0, "states_at_fermi_level_per_eV_per_atom": 0.25, "unenhanced_sommerfeld_coefficient_mJ_per_K2_per_mol_of_atoms": 0.59, "density_g_per_cm3": 10.66, "volume_Å3_per_atom": 17.2, "magnetic_order": "none", "formation_energy_with_spin_orbit_eV_per_atom": -0.477, "band_gap_with_spin_orbit_eV": 0.0, "states_at_fermi_level_with_spin_orbit_per_eV_per_atom": 0.25, "dimensions_of_bonding": 3, "is_polar": false, "nearest_neighbours_Å": {"Pd–In": 2.64, "Pd–Sb": 2.64}, "neighbours": {"Pd1": "1 In at 2.65 Å, 3 Sb (1 at 2.65 and 2 at 2.70 Å) and 8 Pd at 2.88 to 3.31 Å", "Pd2": "4 In at 2.82 Å, 1 Sb at 2.86 Å and 8 Pd at 2.94 to 3.31 Å", "Pd3": "3 Sb (1 at 2.69 and 2 at 2.79 Å), 2 In at 2.91 Å and 8 Pd at 2.99 to 3.31 Å", "Pd4": "2 Sb at 2.64 Å, 2 In at 2.64 and 2.66 Å and 8 Pd at 3.00 to 3.31 Å", "In": "9 Pd at 2.64 to 2.91 Å and 2 In at 3.31 Å", "Sb": "9 Pd at 2.64 to 2.86 Å"}, "shortest_distances_of_other_pairs_Å": {"Sb–Sb": 3.31}, "lowest_mixture_of_other_formulas": [{"formula": "Pd5InSb", "space_group": "P4/mmm", "share_of_atoms": 0.747, "formation_energy_eV_per_atom": -0.512, "structure_is_by_analogy": true}, {"formula": "Pd3InSb2", "space_group": "Cmcm", "share_of_atoms": 0.18, "formation_energy_eV_per_atom": -0.491, "structure_is_from": "Alexandria"}, {"formula": "Pd13In9", "space_group": "P-3m1", "share_of_atoms": 0.073, "formation_energy_eV_per_atom": -0.588, "structure_is_by_analogy": true}], "energy_above_that_mixture_meV_per_atom": 31}, "notes_on_the_results": {"notes": ["The relaxed crystal is itself among the listed phases, one from Alexandria.", "No lower state came from starting with parallel spins."]}, "run_times": {"relaxation_and_ground_state": ["The learned potential PET-MAD, first guess at the structure, which DFT may not use (24 atoms): 13 s on 4 vCPUs (Intel Xeon).", "r²SCAN single point, 5 runs (24 atoms): from 32 s (24 k-points, spin-polarised) to 1.9 min (72 k-points, spin-polarised, light settings) on 4 vCPUs, summing to 5.7 min.", "r²SCAN relaxation (24 atoms, 108 k-points, 5 steps): 22 s on 16 vCPUs (AMD EPYC).", "r²SCAN single point with band energies (24 atoms, 120 k-points, bands at 134 k-points): 30 s on 16 vCPUs (AMD EPYC).", "r²SCAN single point with density of states (24 atoms, 72 k-points, 576-point k-mesh for the density of states): 2.5 min on 4 vCPUs (Intel Xeon Platinum 8488C).", "r²SCAN+SOC single point with density of states (24 atoms, 72 k-points, 576-point k-mesh for the density of states): 7 s on one H100 GPU.", "Together these used 47 vCPU-minutes and 7 s of an H100."]}}